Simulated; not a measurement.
{"formula": "YNi2Cu", "space_group": "R-3m", "property": "electric field gradients and quadrupole couplings", "method": {"name": "r²SCAN", "program": "our DFT code", "known_error": "In our tests on 74 crystals, 83 quadrupole couplings of various elements lay typically 10% from the measured ones, and within 25% four times in five, though small ones can be far off."}, "notes": ["The gradients are for atoms at rest. Vzz is the tensor's principal value of largest size. A coupling is the size of eQVzz/h, for the isotope's tabulated quadrupole moment Q (Stone, IAEA, INDC(NDS)-0833, 2021).", "The gradient at Ni is less sure than the known error says. In our repeats of gradients over 0.3 × 10²¹ V/m² that passed our other checks, our DFT code's and VASP's sizes differed by over a quarter at 17 of 48 sites of Ni and 12 of 44 of Ir, against 4% of all others."], "caution": "Some of these results are doubtful; see the notes after them.", "structure": {"cell": {"a": 4.052, "c": 13.444}, "sites": [["Y", "3a", 0, 0, 0], ["Ni", "6c", 0, 0, 0.1976], ["Cu", "3b", 0, 0, 0.5]], "relaxed_in": "r²SCAN", "starting_structure": "a calculated one from the Alexandria database"}, "values": {"sites": {"Y": {"Vzz_1e21_V_per_m2": -8.11, "asymmetry": 0.0}, "Ni": {"Vzz_1e21_V_per_m2": 4.4, "asymmetry": 0.0, "isotope": "61Ni", "quadrupole_coupling_size_MHz": 17.2, "highest_NQR_line_MHz": 8.61}, "Cu": {"Vzz_1e21_V_per_m2": 4.58, "asymmetry": 0.0, "Vzz_axis": "along c", "isotope": "63Cu", "quadrupole_coupling_size_MHz": 24.4, "highest_NQR_line_MHz": 12.2}}}, "ground_state": {"method": "r²SCAN", "program": "our DFT code", "energy_above_hull_meV_per_atom": 86, "magnetic_order": "none"}, "notes_on_the_results": {"notes": ["By Löwdin's projections, Cu's d orbitals hold 9.71 electrons, and dxy + dx²−y² − (dxz + dyz)/2 − dz² is −0.04, with z along the axis of Vzz. These counts move charge from anions to cations, so they compare only between sites with like neighbours, and to about 0.03 electron. A positive imbalance makes Vzz more positive, but uneven p orbitals, which aren't counted, often outweigh it.", "At Y and Ni, a coarser mesh of k-points may change the gradient by up to a quarter, or by 0.04 × 10²¹ V/m² where it is small.", "The remaining notes are on the crystal's structure and ground state.", "Another structure of this formula, one from Alexandria in space group R-3m too but with its atoms arranged differently, lies 83 meV per atom below the crystal."]}, "run_times": {"this_property": ["Our DFT code, r²SCAN single point with electric field gradients (4 atoms, 15,680 k-points): 38 s on 16 vCPUs (Intel Xeon).", "Our DFT code, r²SCAN single point with electric field gradients (4 atoms, 6,400 k-points): 41 s on 4 vCPUs (Intel Xeon).", "Our DFT code, r²SCAN single point (4 atoms, 3,584 k-points): 34 s on 4 vCPUs (Intel Xeon).", "Together these used 15 vCPU-minutes."]}}